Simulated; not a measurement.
{"formula": "MnCoGa2", "space_group": "I4/mmm", "property": "orbital make-up of the electronic states", "method": {"name": "r²SCAN, with Löwdin's projections of the states", "program": "our DFT code", "known_error": "In our tests on 61 crystals, our DFT code and VASP agreed within 0.05 eV on a centre and 1 point on a share nine times in ten, but another choice of orbitals often changes a share by 10 to 60% of itself, and typically moves a centre by 0.1 eV, or by 0.3 for an early metal's d and 0.7 for a metal's p."}, "notes": ["Our DFT code projects the states on free atoms' orbitals, made orthogonal by Löwdin's method, and our own script averages over energy, so counts and shares are approximate.", "A shell's centre is the mean energy of the middle 80% of its filled states, over all its element's atoms, and its marks are the means around their 10% and 90% points. Its count includes its share of the bonds, so a formally empty shell has one too.", "Energies are from the Fermi level, and states are counted down to −12 eV, or −17 for Ga 4s and Ga 4p. A shell may have gaps between its marks, so its centre is a mean and needn't be a level. Weight in a distant band can pull a mark far out, and the centre too.", "Densities of states are of both spins, and are converged to about 5%, except beside narrow peaks and in dips. Those at the Fermi level are averaged over about 0.1 eV, so beside a steep edge they take in its tail.", "The rest of the states lies in shells that aren't named, such as most elements' outer s, or in no orbital, as between the atoms. Most metals' empty p shells aren't projected on, so their neighbours' counts and shares take in part of that weight.", "The remaining notes are on the crystal's structure and ground state.", "r²SCAN puts the magnetic metals Cr, Fe and Co too low in energy beside many of their compounds, so one that has been made can seem unstable, most of all where that element is among its competing phases.", "r²SCAN can give a metal moments that are too large, or that the real one lacks, and can choose the wrong order."], "values": {"filled_shells": {"Mn 3d": {"electrons_per_atom": 5.7, "centre_eV": -2.87, "lower_mark_eV": -4.8, "upper_mark_eV": -1.1}, "Co 3d": {"electrons_per_atom": 7.9, "centre_eV": -2.1, "lower_mark_eV": -3.9, "upper_mark_eV": -0.7}, "Ga 4s": {"electrons_per_atom": 1.1, "centre_eV": -7.57, "lower_mark_eV": -10.8, "upper_mark_eV": -3.3}, "Ga 4p": {"electrons_per_atom": 2.5, "centre_eV": -4.27, "lower_mark_eV": -9.0, "upper_mark_eV": -1.0}}, "states_at_the_fermi_level_per_eV_per_atom": 0.28, "mean_states_per_eV_per_atom_in_ranges_from_the_fermi_level": {"−1.5 to 0 eV": 0.72, "−0.3 to 0 eV": 0.37, "0 to 0.3 eV": 0.29, "0 to 1.5 eV": 0.55}, "shares_at_the_fermi_level_percent": {"Co 3d": 40, "Mn 3d": 28, "Ga 4p": 23, "Ga 4s": 3, "the rest": 6}, "states_at_the_fermi_level_per_eV_per_atom_of_its_element": {"Mn 3d": 0.31, "Co 3d": 0.45, "Ga 4s": 0.015, "Ga 4p": 0.13}}, "structure": {"cell": {"a": 3.804, "c": 7.232}, "sites": [["Mn", "2a", 0, 0, 0], ["Co", "2b", 0, 0, 0.5], ["Ga", "4d", 0, 0.5, 0.25]], "relaxed_in": "r²SCAN", "starting_structure": "a calculated one from the Open Quantum Materials Database"}, "ground_state": {"method": "r²SCAN", "program": "our DFT code", "energy_above_hull_meV_per_atom": 50, "magnetic_order": "antiferromagnetic"}, "notes_on_the_results": {"notes": ["Within 1.5 eV of the Fermi level the density of states, per eV and atom and averaged over about 0.1 eV, is highest (1.43) at the lower end of that range. Within 1.5 eV of the Fermi level it is lowest (0.28) at the Fermi level.", "The remaining notes are on the crystal's structure and ground state.", "The starting structure has space group Fm-3m with 4 atoms in the primitive cell.", "Against the structure on which the magnetic orders were first compared, the change to the lowest one's structure strains the crystal by up to 20.1%.", "The search for the ground state also went on from the structure and moments of another calculation of this crystal, which had ended lower than its usual starts, and whose times aren't counted here. That calculation began from its own structure, in space group I4/mmm, which may have been a measured one."]}, "run_times": {"this_property": ["Our DFT code, r²SCAN single point with density of states (8 atoms, 405 k-points, 2,601-point k-mesh for the density of states, spin-polarised): 68 s on 4 vCPUs (Intel Xeon)."]}}